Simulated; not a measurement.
{"formula": "KSrB5O9", "space_group": "P2_1/c", "property": "Bader charges", "method": {"name": "r²SCAN, with Bader's analysis of the density", "program": "our DFT code", "known_error": "In our tests on over 100 crystals, our DFT code's and VASP's mean charges of an element differed by 0.01 e in the median, and by about 0.3 e at most, in perchlorates, where our DFT code's match a calculation with all the electrons."}, "notes": ["A Bader charge is not an oxidation state: in a salt it's usually smaller, and in an alloy it also counts how the atoms share the space.", "Our own script averages the atoms' charges, and gives any maximum of the density on a bond between two like atoms of a non-metal or metalloid to those atoms.", "The remaining notes are on the crystal's structure and ground state.", "The gap in r²SCAN is typically 20 to 30% too narrow, by our tests."], "values": {"mean_charges_e": {"K": 0.87, "Sr": 1.7, "B": 2.43, "O": -1.63}, "mean_basin_volumes_Å3": {"K": 18.7, "Sr": 17.6, "B": 1.4, "O": 15.6}}, "structure": {"cell": {"a": 6.677, "b": 7.956, "c": 14.246, "beta": 93.11}, "sites": [["K", "4e", 0.0004, 0.1538, 0.399], ["Sr", "4e", 0.4221, 0.5155, 0.739], ["B", "4e", 0.0356, 0.2161, 0.6724], ["B", "4e", 0.1177, 0.5057, 0.3067], ["B", "4e", 0.3086, 0.723, 0.3966], ["B", "4e", 0.331, 0.1952, 0.5644], ["B", "4e", 0.4388, 0.713, 0.062], ["O", "4e", 0.055, 0.0998, 0.1962], ["O", "4e", 0.1372, 0.1774, 0.5857], ["O", "4e", 0.1414, 0.1326, 0.7525], ["O", "4e", 0.1725, 0.6671, 0.8412], ["O", "4e", 0.2802, 0.548, 0.3644], ["O", "4e", 0.2915, 0.7355, 0.497], ["O", "4e", 0.373, 0.1709, 0.4718], ["O", "4e", 0.4086, 0.7016, 0.1537], ["O", "4e", 0.4807, 0.2351, 0.6304]], "relaxed_in": "r²SCAN", "starting_structure": "a measured one from the Crystallography Open Database"}, "ground_state": {"method": "r²SCAN", "program": "our DFT code", "energy_above_hull_meV_per_atom": 0, "magnetic_order": "none"}, "notes_on_the_results": {"notes": ["The basins leave out 3% of the cell, where the density is under 0.001 electrons per bohr³."]}, "run_times": {"this_property": ["Our DFT code, r²SCAN single point with Bader charges (64 atoms, 60 k-points): 51 s on 16 vCPUs (AMD EPYC)."]}}